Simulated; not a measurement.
{"property": "how strain changes a hop's barrier", "host": "bixbyite Y2O3", "formula": "Y2O3", "defect": "an interstitial B", "symbol": "B_i", "method": "Plane-wave PAW DFT, in a supercell of 160 sites with one k-point away from Γ, Gaussian smearing of 0.01 eV and no symmetry, at 0 K and without vibrations, dispersion or spin–orbit coupling. The starts are the lowest form and the highest saddle of the lowest path for long-range travel that a search with elastic bands had found in r²SCAN, without strain and with an older build. r²SCAN relaxed the atoms to 0.005 eV/Å without strain, and to 0.01 at each strain of the series. The saddle, to twice those forces, came from a minimum-mode search that tested its curvature and order once but not its ends, and was mostly followed by relaxations across that mode and our own Newton steps along it. HSE06 and PBEsol each moved the atoms again, without strain. Each method has its own lattice and elastic constants, and its cutoff's middle is 570 eV in r²SCAN, 510 eV in HSE06 and 510 eV in PBEsol. Each relaxed cell was searched for lower electronic states. A strained one starts from the unstrained structure and magnetic order, so another form may come lower under strain. Dipoles come from the stress less the perfect supercell's, averaged over the defect's own symmetry. Charged formation energies have Kumagai and Oba's correction, with r²SCAN's static permittivity and its slope in the strain. Their dipoles take the band edge's own slope, in place of the program's estimated offset. A barrier is a plain difference of energies.", "known_error": "This kind missed its check against measurements. The main methods missed five measured migration volumes, all small, by 93% of their mean size on average. Only one was in a host with a gap, germanium, where r²SCAN has the right sign but over twice the size. No saddle's anisotropy was checked. A migration volume can depend on the supercell's size, mostly in oxides and Ge. In r²SCAN a larger supercell changed 13 of 77 migration volumes by over 10% and 0.5 Å³, with a median of 19% among those. Ten of them were among the 32 in oxides, and two among the five in Ge.", "definitions": "Strain and stress are positive in tension. The conventional cell's a lies along x and its b in the plane of x and y, and tensors are listed as xx, yy, zz, yz, xz and xy. The elastic dipole is minus the formation energy's slope in the strain, with the atoms' chemical potentials fixed. The relaxation volume is that energy's slope in the pressure, where 1 Å³ is 6.24 meV/GPa. It's the crystal's change of volume at a fixed number of sites. An atom's listed neighbours are only its nearest, and may leave out bonds that are over about a tenth longer. A charged defect's values depend on where its electrons go, and have the Fermi level tied to the valence band's top unless they name the conduction band. Where a strain splits either edge, dipoles and slopes take its mean. The barrier is the saddle's energy over the lowest form's, which needn't lie beside it, and leaves out the defect's formation. The migration dipole is the saddle's less the mean over the lowest form's orientations, and a positive migration volume means that pressure raises the barrier. Under biaxial strain the crystal is a film on the named plane with a free face, and under uniaxial stress a bar along the named direction with free sides, both by linear elasticity. Slopes are for the printed orientation under each equivalent plane or direction. The series takes at each sign the one that lowers the energy most, as if the defect could turn, and does so for the form and the saddle separately, so it gives the easiest copy of this hop, which needn't be enough for long-range travel. The barrier's slopes hold only while a strain splits the lowest form's orientations by less than kT.", "notes": ["Another saddle on the path lay within 0.15 eV of this one, and could become the highest under strain.", "This charge needn't be the stable one at a given Fermi level.", "In r²SCAN the correction for the charge's images gives +3 Å³ of the relaxation volume of the saddle, which is less sure for that."], "host_crystal": {"space_group": "Ia-3", "a_b_c_Å": {"r²SCAN": [10.609, 10.609, 10.609], "HSE06": [10.587, 10.587, 10.587], "PBEsol": [10.544, 10.544, 10.544]}, "volume_per_atom_Å3": {"r²SCAN": 14.93, "HSE06": 14.83, "PBEsol": 14.65}, "bulk_modulus_GPa": {"r²SCAN": 149, "HSE06": 149, "PBEsol": 149}, "elastic_constants_in_r²SCAN_GPa": {"C11": 223, "C12": 112, "C44": 75}, "band_gap_eV": {"r²SCAN": 4.67, "HSE06": 5.69, "PBEsol": 4.12}, "gap_under_pressure_meV_per_GPa": {"r²SCAN": 27.2, "HSE06": 28.9, "PBEsol": 25.6}}, "lowest_form": {"charge": 3, "net_spin_μB": 0, "structure_in_r²SCAN": {"point_group_within_0.1_Å": "1", "in_words": "One B lies between the sites, with 3 O at 1.37 to 1.39 Å. The host's other largest moves are O by 0.91 Å, O by 0.42 Å, O by 0.37 Å and Y by 0.33 Å.", "nearest_atoms_Å": ["B 0.00 0.00 0.00", "O 0.68 -1.02 0.61", "O 0.50 0.58 -1.16", "O -1.11 0.57 0.61", "Y -0.49 -0.79 2.58"]}, "Bader_charges_and_volumes_in_r²SCAN": "B +2.39 e and 1.6 Å³; the perfect host's O -1.47 e and 16.2 Å³; the perfect host's Y +2.21 e and 12.9 Å³", "elastic_dipole_eV": {"r²SCAN": [11.1, 11.8, 10.4, -1.2, -1.1, -2.6], "HSE06": [11.3, 12.0, 10.7, -1.4, -1.2, -2.6], "PBEsol": [11.0, 11.9, 10.5, -1.3, -1.2, -2.5]}, "relaxation_volume_Å3": {"r²SCAN": 11.9, "HSE06": 12.2, "PBEsol": 12.0}, "relaxation_volume_with_the_Fermi_level_at_the_conduction_band_Å3": {"r²SCAN": 25.0, "HSE06": 26.1, "PBEsol": 24.3}}, "saddle": {"charge": 3, "net_spin_μB": 0, "structure_in_r²SCAN": {"point_group_within_0.1_Å": "1", "in_words": "One B lies between the sites, with 3 O at 1.41 to 1.49 Å and 1 Y at 2.47 Å. One Y has 6 O at 2.17 to 2.41 Å and 1 B at 2.47 Å, and lies 0.71 Å from a site of Y, which in the perfect crystal has 6 neighbours at a mean 2.28 Å. One O lies between the sites, with 1 B at 1.41 Å and 2 Y at 2.20 to 2.23 Å. A site of O, which in the perfect crystal has 4 neighbours at a mean 2.28 Å, is empty, with 4 Y at 2.44 to 2.51 Å from its middle. The host's other largest moves are O by 0.79 Å, O by 0.56 Å and O by 0.42 Å.", "nearest_atoms_Å": ["O 0.69 0.61 0.72", "Y -1.22 -2.23 -1.10", "B -0.03 -0.39 0.04", "O -1.45 -0.43 0.41", "O 0.30 -0.39 -1.41", "O 0.40 -2.13 0.48", "O -2.32 -3.37 0.38", "O 0.27 -3.27 -2.29", "Y 2.37 0.74 -0.70", "O -2.43 -0.73 -2.19", "Y -0.92 1.13 2.17", "Y -0.94 3.62 -0.75", "Y 1.91 3.54 1.72"]}, "Bader_charges_and_volumes_in_r²SCAN": "B +2.35 e and 1.5 Å³; Y +2.17 e and 13.0 Å³; O -1.59 e and 14.9 Å³", "elastic_dipole_eV": {"r²SCAN": [10.6, 3.1, 10.1, 4.8, -1.0, 2.2], "HSE06": [12.1, 4.0, 10.9, 5.0, -1.1, 2.1], "PBEsol": [10.6, 3.3, 10.0, 4.6, -1.1, 2.2]}, "relaxation_volume_Å3": {"r²SCAN": 8.6, "HSE06": 9.7, "PBEsol": 8.6}, "relaxation_volume_with_the_Fermi_level_at_the_conduction_band_Å3": {"r²SCAN": 21.6, "HSE06": 23.6, "PBEsol": 20.8}}, "hop": {"largest_moves_between_its_ends": "B by (-0.1, -1.2, 1.1) Å, O by (0.1, -1.2, 0.6) Å and O by (-0.3, 0.9, 0.1) Å", "barrier_eV": {"r²SCAN": 2.26, "HSE06": 2.27, "PBEsol": 2.02}, "migration_dipole_eV": {"r²SCAN": [-0.4, -7.9, -0.9, 4.8, -1.0, 2.2], "HSE06": [0.9, -7.2, -0.4, 5.0, -1.1, 2.1], "PBEsol": [-0.5, -7.8, -1.1, 4.6, -1.1, 2.2]}, "migration_volume_Å3": {"r²SCAN": -3.3, "HSE06": -2.4, "PBEsol": -3.4}, "slopes_of_the_barrier": {"meV_per_%_of_biaxial_strain": {"(0 0 1)": {"r²SCAN": 74, "HSE06": 60, "PBEsol": 71}, "(0 1 0)": {"r²SCAN": -66, "HSE06": -76, "PBEsol": -64}, "(1 0 0)": {"r²SCAN": 84, "HSE06": 85, "PBEsol": 84}}, "meV_per_%_of_strain_under_uniaxial_stress": {"[1 1 0]": {"r²SCAN": 3, "HSE06": -1, "PBEsol": 2}, "[1 -1 0]": {"r²SCAN": 56, "HSE06": 49, "PBEsol": 55}, "[1 0 -1]": {"r²SCAN": -39, "HSE06": -43, "PBEsol": -38}, "[1 0 1]": {"r²SCAN": -15, "HSE06": -18, "PBEsol": -13}, "[0 1 -1]": {"r²SCAN": 92, "HSE06": 94, "PBEsol": 89}, "[0 1 1]": {"r²SCAN": -24, "HSE06": -26, "PBEsol": -21}}}, "classical_rates_with_an_assumed_prefactor_of_1e13_per_s": {"at_400_°C": {"log10_of_hops_per_s": {"r²SCAN": -3.9, "HSE06": -4.0, "PBEsol": -2.1}, "factor_at_1_GPa_of_pressure": {"r²SCAN": 1.4, "HSE06": 1.3, "PBEsol": 1.4}, "range_of_the_methods_in_decades": 1.9}}}, "agreement_of_the_methods": "Each of the defect's volumes and slopes has 3 methods. Of the 13 that aren't close to zero, they agree on every sign, and their range is a median 12% of the largest size.", "series_in_r²SCAN": {"hydrostatic_pressure": {"volume_change_%": [-1.5, 0.0, 1.5], "pressure_GPa": [2.31, 0.0, -2.16], "lowest_form": {"mean_distance_from_B_to_its_3_nearest_O_Å": [1.381, 1.382, 1.383]}, "saddle": {"mean_distance_from_B_to_its_3_nearest_O_Å": [1.451, 1.453, 1.454]}, "barrier_eV": [2.201, 2.256, 2.293]}, "biaxial_strain_on_(0 0 1)_unless_another_is_named": {"strain_%": [-2.0, -1.0, 0.0, 1.0, 2.0], "stress_GPa": [-4.7, -2.29, 0.0, 2.16, 4.2], "volume_change_per_unit_strain": 0.99, "lowest_form": {"plane": ["(0 1 0)", "(0 1 0)", null, "(0 0 1)", "(0 0 1)"], "mean_distance_from_B_to_its_3_nearest_O_Å": [1.38, 1.381, 1.382, 1.383, 1.383]}, "saddle": {"plane": ["(1 0 0)", "(1 0 0)", null, "(0 1 0)", "(0 1 0)"], "mean_distance_from_B_to_its_3_nearest_O_Å": [1.453, 1.453, 1.453, 1.455, 1.456]}, "barrier_eV": [2.08, 2.176, 2.256, 2.188, 2.092]}, "uniaxial_stress_along_[1 1 0]_unless_another_is_named": {"strain_%": [-1.0, 0.0, 1.0], "stress_GPa": [-1.81, 0.0, 1.76], "volume_change_per_unit_strain": 0.4, "lowest_form": {"direction": ["[1 1 0]", null, "[1 -1 0]"], "mean_distance_from_B_to_its_3_nearest_O_Å": [1.382, 1.382, 1.382]}, "saddle": {"direction": ["[0 1 -1]", null, "[1 0 -1]"], "mean_distance_from_B_to_its_3_nearest_O_Å": [1.453, 1.453, 1.454]}, "barrier_eV": [2.187, 2.256, 2.249]}}, "run_times": ["r²SCAN relaxation and search for lower states of the perfect supercell, in the DFT code (160 atoms): 117 s on 16 vCPUs (AMD EPYC).", "r²SCAN relaxation and search for lower states, in the DFT code (161 atoms): 252 s on 16 vCPUs (AMD EPYC).", "r²SCAN relaxations and searches for lower states under strain of the perfect supercell, in the DFT code, 8 runs (160 atoms): 215 to 550 s each on 16 vCPUs (AMD EPYC).", "r²SCAN relaxations and searches for lower states under strain, in the DFT code (161 atoms): 1,569 s on 16 vCPUs (AMD EPYC).", "r²SCAN saddle search and search for lower states, in the DFT code (161 atoms): 689 s on 16 vCPUs (AMD EPYC).", "r²SCAN saddle searches and searches for lower states under strain, in the DFT code (161 atoms): 2,101 s on 16 vCPUs (AMD EPYC).", "HSE06 relaxation and search for lower states of the perfect supercell, in the DFT code (160 atoms): 39 s on one H200.", "HSE06 relaxation and search for lower states, in the DFT code (161 atoms): 49 s on one H200.", "HSE06 saddle search and search for lower states, in the DFT code (161 atoms): 57 s on one H200.", "PBEsol relaxation and search for lower states of the perfect supercell, in the DFT code (160 atoms): 136 s on 8 vCPUs (AMD EPYC).", "PBEsol relaxation and search for lower states, in the DFT code (161 atoms): 168 s on 8 vCPUs (AMD EPYC).", "PBEsol saddle search and search for lower states, in the DFT code (161 atoms): 237 s on 8 vCPUs (AMD EPYC)."]}